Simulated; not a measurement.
{"formula": "Ba2GeSe4", "space_group": "P2_1/m", "property": "large polarons", "method": {"name": "r²SCAN+rVV10, by Fröhlich's model and Feynman's solution of it, from the band masses, the Born charges and the vibrations at Γ, with the response to a field in r²SCAN", "program": "dft", "known_error": "In our tests on six simple semiconductors and halides, the electrons' coupling lay within 20% of the value that follows from measurements in five (listed by Devreese, arXiv:cond-mat/0004497) and was half of it in CuCl (whose measured phonon we took from memory), and holes, edges of d or f bands and compounds of Pb, Bi or Po weren't tested."}, "notes": ["Spin–orbit coupling is left out. Where the edge is made of the p, d or f levels of Se, it can change a mass severalfold, and the other values change with the mass.", "Masses are in electron masses, at the polar phonons' energy from each band edge, and α is the Fröhlich coupling. The model leaves out short-range forces, which can trap a carrier whatever its α.", "Here k is in the reciprocal vectors of the cell that is given.", "The remaining notes are on the crystal's structure and ground state.", "The gap in r²SCAN+rVV10 is typically 20 to 30% too narrow, by our tests."], "caution": "Some of these results are doubtful; see the notes after them.", "values": {"electron_frohlich_coupling": null, "electron_polaron_binding_meV": null, "electron_polaron_mass_m_e": null, "hole_frohlich_coupling": null, "hole_polaron_binding_meV": null, "hole_polaron_mass_m_e": null, "mean_longitudinal_polar_phonon_meV": null}, "structure": {"cell": {"a": 7.001, "b": 7.081, "c": 9.173, "beta": 109.15}, "sites": [["Ba", "2e", 0.2135, 0.25, 0.0463], ["Ba", "2e", 0.2852, 0.25, 0.577], ["Ge", "2e", 0.7934, 0.25, 0.2111], ["Se", "2e", 0.5866, 0.25, 0.3681], ["Se", "2e", 0.6311, 0.25, 0.9409], ["Se", "4f", 0.0114, 0.5097, 0.2735]], "relaxed_in": "r²SCAN+rVV10", "starting_structure": "a measured one from the Crystallography Open Database"}, "ground_state": {"method": "r²SCAN+rVV10", "program": "dft", "energy_above_hull_meV_per_atom": 0, "magnetic_order": "none"}, "notes_on_the_results": {"notes": ["A polar vibration is so soft that the coupling depends on small errors in the forces. The lowest polar one lies at 34 cm⁻¹, and its kinetic energy is 66% Se and 31% Ba. Adding (2.5 meV)² to the square of each vibration's energy changes the coupling by more than our limit of 8%.", "ε∞ is 5.49 and ε₀ is 15.4, and 1/ε∞ − 1/ε₀, as a mean over directions, is 0.113. The longitudinal polar modes that screen most lie between 6 and 37 meV. One mean stands for them only roughly. Of all this, only ε∞ counts as a value.", "Electrons, at Γ: the conductivity mass is 0.42, and α uses ⟨√m⟩² = 0.46. Summed over the polar modes, α is 2.39, and with a mean phonon of 15 meV the length √(ħ/2mω) is 23.6 Å. The polaron is bound by 36.8 meV, and its mass is 0.74. With the band's anisotropy, the coupling is taken to add to the polaron's mass as α = 2.77 would in a round band. By direction and band, the masses run from about 0.27 to 1.1 or more, so one mass stands for them only roughly. Another valley at the zone-boundary point k = (0.5, 0, 0), 0.09 eV further from the gap, is left out. None of these numbers for the electrons counts as a value, since they rest on that soft vibration.", "Holes, at Γ: the conductivity mass is 0.46, and α uses ⟨√m⟩² = 0.83. Summed over the polar modes, α is 2.96, and with a mean phonon of 16 meV the length √(ħ/2mω) is 17.0 Å. The polaron is bound by 49.0 meV, and its mass is 2.4. With the band's anisotropy, the coupling is taken to add to the polaron's mass as α = 5.53 would in a round band. By direction and band, the masses run from about 0.16 to 4.2 or more, so one mass stands for them only roughly. The polaron's mass is unsure, since at so strong a coupling it rises steeply with any error in α, and the carrier may trap itself. None of these numbers for the holes counts as a value, since they rest on that soft vibration."]}, "run_times": {"this_property": ["r²SCAN+rVV10 finite-difference Γ-point phonons with their ground state (14 atoms, 36 k-points): 2.3 min on 16 vCPUs (AMD EPYC).", "r²SCAN DFPT permittivity and Born charges with their ground state (14 atoms, 36 k-points, 36-point k-mesh for the density and further k-points of its own for the field's response): 73 s on 16 vCPUs (AMD EPYC).", "r²SCAN+rVV10 single point with band energies (14 atoms, 24 k-points, bands at 105 k-points): 14 s on 16 vCPUs (AMD EPYC).", "r²SCAN+rVV10 single point with band energies, 3 runs (14 atoms, 24 k-points, bands at 5 k-points): 8 to 9 s each on 4 vCPUs (AMD EPYC), summing to 25 s.", "Together these used 61 vCPU-minutes."]}}